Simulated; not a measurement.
{"formula": "V3AlB4", "space_group": "Pmmm", "property": "magnetocrystalline anisotropy and orbital moments", "method": {"name": "r²SCAN with spin–orbit coupling, in the projected form, by second variation, summed by tetrahedra", "program": "dft", "known_error": "On 20 ferromagnetic metals in our tests, given their measured structures and orders, it had the measured easy direction for 16 and the anisotropy constant within a factor of two for 10, but another order can reverse its sign. r²SCAN has no unique form for spins that can tilt. On 60 random magnets with small cells, in the DFT code but with smearing, older PAW data and coarser k-meshes, the spin–orbit part in its multicollinear form, which we trust less, differed from the projected form's by a median of 21%, and had the other sign for 6. In the projected form, second variation came within 10% of self-consistent runs for 56 of the 58 of those that had both."}, "notes": ["The anisotropy is for 0 K, and includes the dipolar energy. We haven't tested the orbital moments against measurements.", "An element's sites are numbered as they come in the structure."], "caution": "Some of these results are doubtful; see the notes after them.", "values": {"anisotropy_constant_MJ_per_m3": 0.012, "anisotropy_energy_meV_per_magnetic_atom": 0.0028, "easy_axis": "a", "hard_axis": "b", "direction_is_clear_of_the_k_point_error": false, "spin_magnetisation_T": 0.19, "orbital_moments_μB": {"spins along a": {"V1": -0.004, "V2": 0.01}, "spins along c": {"V1": -0.004, "V2": 0.005}}}, "structure": {"cell": {"a": 2.966, "b": 3.049, "c": 8.16}, "sites": [["V", "1a", 0, 0, 0], ["V", "2s", 0.5, 0, 0.2984], ["Al", "1g", 0, 0.5, 0.5], ["B", "2r", 0, 0.5, 0.2189], ["B", "2t", 0.5, 0.5, 0.1069]], "relaxed_in": "r²SCAN", "starting_structure": "a calculated one from the Open Quantum Materials Database"}, "ground_state": {"method": "r²SCAN", "program": "dft", "energy_above_hull_meV_per_atom": 53, "magnetic_order": "ferromagnetic"}, "notes_on_the_results": {"notes": ["Spin–orbit coupling is added to the collinear state by second variation. In r²SCAN the spin moments within atomic spheres are V1 −0.04, V2 0.46 μB.", "The easiest direction comes out as a. Spins along c cost 0.0028 meV per magnetic atom more, and along b, the hardest, 0.0256. The barrier between the first two is K = 0.0120 MJ/m³, to within about 0.0171 from the k-points and how they are summed. K is too near its error, so which direction is easier isn't settled.", "In meV per magnetic atom, the energy along c less that along a is made of −0.0051 from spin–orbit coupling in second variation with smearing, +0.0062 from removing the smearing and +0.0017 from the dipolar fields between the atoms (without a sample's shape). Half the change in each element's spin–orbit energy is V −0.0040, Al +0.0000, B +0.0001. That splits what two elements cause together equally between them, and would add up to the first part if second order were exact. The shares leave out what removing the smearing adds, so they are at best a rough guide to which element causes the anisotropy.", "Orbital moments are means over a site's atoms, projected on orthogonalised (Löwdin) atomic orbitals, in second variation, and positive where parallel to the atom's spin.", "The anisotropy field 2|K|/M would be 0.158 T and the hardness 0.64, but no field, magnetic hardness or energy product is given as a value, since K's sign isn't settled.", "The dipolar part is summed over the spin density of the run without spin–orbit coupling. It leaves out each atom's field on itself, taking an atom to be all the points that lie nearest to it. With touching spheres as the atoms, it would be +0.0013 meV per magnetic atom, in place of +0.0017.", "In its projected form, r²SCAN sees the spin density only along the direction that is being tested, so a tilt of the spins away from that direction has no exchange field.", "The finest k-mesh has 3,888 points. The directions' energies are summed on it by tetrahedra, which have no smearing but converge more slowly with the k-mesh. The density, the spin and orbital moments and the elements' shares have a Gaussian smearing of 0.1 eV. The PAW data and the cutoff, of 429 eV, are the defaults of the DFT code.", "The remaining notes are on the crystal's structure and ground state.", "DFT often gives a metal weak moments that the real one lacks, so this one's may not be real."]}, "run_times": {"this_property": ["r²SCAN single point (8 atoms, 486 k-points, spin-polarised): 15 s on 4 vCPUs (Intel Xeon).", "NumPy and SciPy, dipolar sum over the spin density: 4 s on 4 vCPUs (Intel Xeon).", "r²SCAN single point with force-theorem magnetic anisotropy, continued from the converged state (8 atoms, 486 k-points, 3,888-point k-mesh for the non-self-consistent bands, spin-polarised): 2.3 min on 4 vCPUs (Intel Xeon).", "Together these used 11 vCPU-minutes."]}}